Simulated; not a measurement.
{"formula": "Nb10Ge6N", "space_group": "P-31m", "property": "relaxed structure and formation energy", "method": {"name": "r²SCAN", "program": "dft", "known_error": "On alloys and other crystals with few anions or none in our tests, it missed measured formation enthalpies by 0.05 eV per atom and volumes by 1.5% on average. Its competing phases and elements may have used any of our builds. Put on one zero, their energies agreed within 0.13 meV per atom in nine of ten, but about one magnetic run in fifty ended in another state."}, "notes": ["A learned potential took the relaxation's first steps, and DFT finished it. No distortion of lower symmetry was looked for, except any that an order of spins or orbitals brings, so the crystal may be unstable against one.", "The hull is built from a list of measured and predicted phases of these elements, in the same method. Most of those were relaxed by a learned potential and then loosely by DFT, which in a few left the potential's cell as it was.", "In our tests the cohesive energies of 22 transition metals missed by 0.4 eV per atom on average, and a compound carries its elements' errors in proportion.", "The states at the Fermi level are averaged over about 0.1 eV.", "A label such as Nb1 counts that element's sites, in the structure's order.", "The formation energy is relative to bcc Nb, diamond Ge and N₂ molecules.", "Our list of phases has no other structure of this formula, so none was compared."], "structure": {"cell": {"a": 7.668, "c": 5.297}, "sites": [["Nb", "2c", "1/3", "2/3", 0], ["Nb", "2d", "1/3", "2/3", 0.5], ["Nb", "6k", 0.2379, 0, 0.2402], ["Ge", "6k", 0.3992, 0, 0.743], ["N", "1a", 0, 0, 0]], "relaxed_in": "r²SCAN", "before_relaxation": {"source": "a guess, made by putting other elements into another crystal's structure, and relaxing or resizing it with learned potentials", "space_group": "P-31m", "cell": {"a": 7.646, "c": 5.351}, "sites": [["Nb", "2c", "1/3", "2/3", 0], ["Nb", "2d", "1/3", "2/3", 0.5], ["Nb", "6k", 0.2365, 0, 0.2412], ["Ge", "6k", 0.3986, 0, 0.7433], ["N", "1a", 0, 0, 0]]}}, "values": {"formation_energy_eV_per_atom": -0.65, "energy_above_hull_meV_per_atom": 0, "cohesive_energy_eV_per_atom": 6.08, "band_gap_eV": 0.0, "states_at_fermi_level_per_eV_per_atom": 0.59, "unenhanced_sommerfeld_coefficient_mJ_per_K2_per_mol_of_atoms": 1.39, "density_g_per_cm3": 8.49, "volume_Å3_per_atom": 15.87, "magnetic_order": "none", "dimensions_of_bonding": 3, "is_polar": false, "nearest_neighbours_Å": {"Nb–N": 2.22, "Nb–Nb": 2.65, "Nb–Ge": 2.67}, "neighbours": {"Nb1": "8 Nb (2 at 2.65 and 6 at 3.25 Å) and 6 Ge at 2.71 Å", "Nb2": "8 Nb (2 at 2.65 and 6 at 3.29 Å) and 6 Ge at 2.67 Å", "Nb3": "1 N at 2.22 Å, 5 Ge at 2.67 to 2.94 Å and 10 Nb at 3.13 to 3.30 Å", "Ge": "9 Nb at 2.67 to 2.94 Å and 2 Ge at 3.00 and 3.13 Å", "N": "6 Nb at 2.22 Å [NNb₆ octahedron]"}, "lowest_mixture_of_other_formulas": [{"formula": "Nb5Ge3", "space_group": "I4/mcm", "share_of_atoms": 0.807, "formation_energy_eV_per_atom": -0.555, "structure_is_from": "Alexandria"}, {"formula": "NbN", "space_group": "P-62m", "share_of_atoms": 0.118, "formation_energy_eV_per_atom": -1.338, "structure_is_by_analogy": true}, {"formula": "NbGe2", "space_group": "P6_222", "share_of_atoms": 0.076, "formation_energy_eV_per_atom": -0.329, "structure_is_from": "the Materials Project"}], "energy_above_that_mixture_meV_per_atom": -19}, "notes_on_the_results": {"notes": ["The relaxed crystal is itself among the listed phases, one built by analogy with a form of Nb₁₀Ge₆C.", "No lower state came from starting with parallel or opposed spins."]}, "run_times": {"relaxation_and_ground_state": ["The learned potential PET-MAD, first guess at the structure, which DFT may not use (17 atoms): 11 s on 4 vCPUs (AMD EPYC).", "r²SCAN single point, 3 runs (17 atoms): from 14 s (175 k-points, light settings) to 17 s (45 k-points, spin-polarised) on 4 vCPUs (AMD EPYC), summing to 45 s.", "r²SCAN single point, 10 runs: from 7 s to 27 s (both of those: 17 atoms, 175 k-points, spin-polarised, light settings) on 16 vCPUs (AMD EPYC), summing to 2.1 min.", "r²SCAN relaxation (17 atoms, 175 k-points, 5 steps): 13 s on 16 vCPUs (AMD EPYC).", "r²SCAN single point with band energies (17 atoms, 200 k-points, bands at 120 k-points): 16 s on 16 vCPUs (AMD EPYC).", "Together these used 45 vCPU-minutes."]}}